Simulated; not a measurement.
{"formula": "BiAsSe3", "space_group": "P2_1/m", "property": "point defect", "of": {"defect": "As vacancy"}, "method": {"name": "HSE06 supercell at one k-point, with the atoms held where r²SCAN+rVV10 left them after a search in PBEsol, and corrected for its size", "program": "VASP 6.6.1, with our DFT code for the band gap and the permittivities, our DFT code for the step to the valence-band top, and pydefect 0.10.1 for the correction", "known_error": "This sort of defect wasn't checked systematically, but donors' levels deeper than 0.1 eV were 0.3 eV from measured ones on average, and anion vacancies' 0.5 eV. Any check of this hybrid's levels against measurement, here or in the notes, used r²SCAN's step from the supercell's highest filled level to the valence-band top. None was repeated with the hybrid's own step, which is used here. That step is calculated in our DFT code, and is taken to be the same in VASP."}, "notes": ["Only the nearest neighbours are listed, so longer bonds may be left out.", "The remaining notes are on the crystal's structure and ground state.", "The ground state's two gaps alone don't show whether spin–orbit coupling has inverted the bands.", "Without spin–orbit coupling, the gap in r²SCAN+rVV10 of a compound of Pb, Bi or Po can be far wider than the real one, as it is in PbTe and Bi₂Te₃.", "With spin–orbit coupling a gap in r²SCAN+rVV10 is usually too narrow, unless the bands are inverted, so it needn't be nearer the real one than the gap without."], "caution": "Some of these results are doubtful; see the notes after them.", "structure": {"cell": {"a": 6.305, "b": 3.93, "c": 10.842, "beta": 96.2}, "sites": [["Bi", "2e", 0.1861, 0.25, 0.1335], ["As", "2e", 0.2596, 0.25, 0.4812], ["Se", "2e", 0.577, 0.25, 0.3692], ["Se", "2e", 0.7568, 0.25, 0.055], ["Se", "2e", 0.9303, 0.25, 0.6738]], "relaxed_in": "r²SCAN+rVV10", "starting_structure": "a calculated one from the Alexandria database"}, "values": {"host_band_gap_eV": 0.74, "stable_charges": [1, -3], "transition_levels": [{"charges": "+1/-3", "above_valence_band_eV": 0.36, "below_conduction_band_eV": 0.38}]}, "ground_state": {"method": "r²SCAN+rVV10", "program": "our DFT code", "energy_above_hull_meV_per_atom": 66, "magnetic_order": "none"}, "notes_on_the_results": {"notes": ["By its imaginary polar vibration the perfect crystal would distort at 0 K, and these numbers are for the undistorted form.", "Charges from +1 to −3 were calculated, in a supercell of 50 atoms whose images lie 10.1 Å apart. There, at one mean-value k-point, away from Γ, VASP relaxed 29 defect structures with PBEsol, and then, with r²SCAN+rVV10, the best at each charge that the defect held. A relaxation stops, often at its first step in the second functional, once it is predicted to gain under 4 meV more in the first or 8 meV in the second, and that gain is counted. One that runs out of steps may have up to 50 meV left. The size correction (after Kumagai and Oba) uses a static permittivity taken as 15 to over 200 by axis. In our DFT code's perturbation theory with r²SCAN a polar vibration is imaginary, at 72i cm⁻¹, so the crystal has no static permittivity of its own, and that vibration is taken as real and very soft.", "VASP then ran HSE06 on three of the defect's structures and on the perfect cell, with the atoms held. Those are the states that were stable in r²SCAN or might become so, and the hybrid hasn't tested any other charge. The valence-band top is the perfect cell's highest level, moved by HSE06's own step from its k-point to the true top, and the gap of 0.7 eV is HSE06's by our DFT code. These values leave out spin–orbit coupling, which narrows the ground state's gap by 0.38 eV. The step from the perfect cell's highest filled level to the valence-band top is 0.36 eV, by two HSE06 runs in our DFT code on r²SCAN+rVV10's structures: the perfect supercell at its one k-point, and the crystal's own cell on a k-mesh. Having only one k-point shifts that level, usually downwards through the exact exchange, and counting the step from it cancels that error.", "A hybrid can put a charge's structures and spins in another order than r²SCAN+rVV10 does, and tends to favour bonds between anions. So any other one that r²SCAN+rVV10 had relaxed was to be repeated too, if by r²SCAN+rVV10's differences of energy it would come within 0.2 eV of being stable in HSE06, or within 0.8 eV where it has more such bonds than r²SCAN+rVV10's choice. That added two runs, at a charge of +1 and −1, but none of them changes the stable states.", "As the Fermi level rises through the gap, the defect's charge goes from +1 to −3. (+1/−3) lies 0.36 eV above the valence-band top and 0.38 eV below the conduction-band bottom. It takes more than one electron at once (negative U), and there the charge 0 lies 0.38 eV higher by a hydrogen-like estimate, −1 lies 0.18 eV higher and −2 lies 0.35 eV higher by a hydrogen-like estimate.", "Counting from the valence-band top, the study from r²SCAN+rVV10's energies, in the same gap, has (+1/−3) at 0.24 eV.", "At a charge of −3, its 5 nearest Se (at first 2.45 to 2.77 Å away) move by up to 0.2 Å outwards. At a charge of +1, one Se atom nearby moves 2.2 Å, into the empty site, and then has 2 Se at 2.38 to 2.43 Å.", "At a charge of +1 at least one starting structure didn't settle, or rearranged the whole cell, and is left out. At a charge of −1 or above, the vacancy's holes can bond the anions around it in many ways. So further starting structures brought those anions together, or moved one towards the empty site. The most promising new structures, if any, were also relaxed in r²SCAN+rVV10, and count where it finds them clearly lower. A still lower one isn't ruled out."]}, "run_times": {"this_property": ["Our DFT code, r²SCAN single point, 2 runs (10 atoms): 9 s (36 k-points) and 19 s (150 k-points) on 4 vCPUs (AMD EPYC).", "Our DFT code, r²SCAN single point with band energies (10 atoms, 80 k-points, bands at 144 k-points): 12 s on 16 vCPUs (AMD EPYC).", "Our DFT code, r²SCAN single point with band energies (10 atoms, 80 k-points, bands at 42 k-points): 21 s on 4 vCPUs (AMD EPYC).", "Our DFT code, HSE06 single point with band energies (10 atoms, 70 k-points, bands at 6 k-points): 4.1 min on 16 vCPUs (AMD EPYC).", "Our DFT code, r²SCAN single point with band energies (10 atoms, 72 k-points, bands at 4 k-points): 13 s on 4 vCPUs (AMD EPYC).", "Our DFT code, r²SCAN DFPT Γ-point phonons, permittivity and Born charges with their ground state (10 atoms, 80 k-points, 576-point k-mesh for the density and further k-points of its own for the field's response): 4.9 min on 16 vCPUs (AMD EPYC).", "pydefect, finite-size charge corrections, 37 runs: 2 to 5 s each on 4 vCPUs, summing to 1.9 min.", "Our DFT code, HSE06 single point of the perfect supercell for the step to the valence-band top (50 atoms, 1 k-point): 26 s on 16 vCPUs (Intel Xeon).", "Our DFT code, HSE06 single point with band edges for the step to the valence-band top (10 atoms, 84 k-points): 24 s on 16 vCPUs (Intel Xeon).", "Its runs, timed or not, include those on the perfect crystal, and the semilocal search for the defect's structures."]}}